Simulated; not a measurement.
{"formula": "KSrScCl6", "space_group": "P-31c", "property": "band gap", "method": {"name": "HSE06, without phonons or spin–orbit coupling, but for the values that name the coupling", "program": "dft"}, "structure": {"cell": {"a": 7.104, "c": 12.389}, "sites": [["K", "2b", 0, 0, 0], ["Sr", "2c", "1/3", "2/3", 0.25], ["Sc", "2d", "2/3", "1/3", 0.25], ["Cl", "12i", 0.0408, 0.3864, 0.6334]], "relaxed_in": "r²SCAN+rVV10", "starting_structure": "a calculated one from the Alexandria database"}, "values": {"band_gap_eV": 5.76, "gap_type": "indirect", "valence_top_at": "Γ", "conduction_bottom_at": "M", "least_direct_gap_eV": 5.8, "least_direct_gap_at": "Γ", "band_gap_with_spin_orbit_eV": 5.75}, "ground_state": {"method": "r²SCAN+rVV10", "program": "dft", "energy_above_hull_meV_per_atom": 33, "band_gap_eV": 4.59, "magnetic_order": "none"}, "notes_on_the_results": {"notes": ["The gap with spin–orbit coupling is HSE06's, less the 0.01 eV that the coupling takes from the gap in r²SCAN on this structure."], "on_the_method": {"known_error": "In our tests on ten ionic halides to which it gave 4 to 6 eV, HSE06 was 1.1 to 2.6 eV narrower than the measured band gap."}}, "run_times": {"this_property": ["HSE06 single point with band energies (18 atoms, 12 k-points, bands at 2 k-points): 19 s on 16 vCPUs (AMD EPYC).", "r²SCAN single point, 2 runs (18 atoms): 9 s (32 k-points) and 17 s (75 k-points) on 4 vCPUs.", "r²SCAN single point with band energies, 2 runs (18 atoms, 32 k-points): 6 s (bands at 25 k-points) and 7 s (bands at 18 k-points) on 16 vCPUs (AMD EPYC).", "r²SCAN+SOC single point with band energies (18 atoms, 32 k-points, with a search for the band edges over many further k-points): 13 s on 16 vCPUs (AMD EPYC).", "Together these used 14 vCPU-minutes.", "Of these, the runs added for a study of the band edges with spin–orbit coupling (methods run: r²SCAN, r²SCAN+SOC) used 8.7 vCPU-minutes.", "A calculation may also rest on runs that weren't added for it."]}}